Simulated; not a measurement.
{"formula": "Hf2Ti3In3", "space_group": "Immm", "property": "plasma frequency and Fermi velocity", "method": {"name": "r²SCAN", "program": "The DFT code and BoltzTraP2 26.3.1", "known_error": "In our tests on 28 metals, its plasma frequencies missed the measured ones by 13% in the median and were mostly too high, most of all in the magnets Fe and FeSn, at 1.7 and 2.6 times the measured."}, "notes": ["BoltzTraP2 interpolated the bands from 533 irreducible k-points. The sums over the Fermi surface are at 300 K, without spin–orbit coupling, averaged over magnetic domains. The plasma frequency is Drude's, unscreened. All electrons are taken to have one mean free path λ, which isn't calculated. Correlations that make electrons heavier are left out.", "These are the figures of the magnetic order that is given, and can change much with that order.", "The remaining notes are on the crystal's structure and ground state.", "r²SCAN can give a metal moments that are too large, or that the real one lacks, and can choose the wrong order."], "structure": {"cell": {"a": 4.301, "b": 4.225, "c": 17.641}, "sites": [["Hf", "4i", 0, 0, 0.2459], ["Ti", "2a", 0, 0, 0], ["Ti", "4j", 0.5, 0, 0.3803], ["In", "2c", 0.5, 0.5, 0], ["In", "4j", 0.5, 0, 0.1243]], "relaxed_in": "r²SCAN", "starting_structure": "a calculated one from the Alexandria database"}, "values": {"plasma_frequency_eV": 2.18, "rms_fermi_velocity_1e5_m_per_s": 2.72, "resistivity_times_mean_free_path_1e-16_ohm_m2": 29.9, "lowest_plasma_frequency_eV": 1.76, "highest_plasma_frequency_eV": 2.82, "resistivity_times_mean_free_path_along_best_axis_1e-16_ohm_m2": 19.3, "resistivity_times_mean_free_path_along_worst_axis_1e-16_ohm_m2": 41.6}, "ground_state": {"method": "r²SCAN", "program": "dft", "energy_above_hull_meV_per_atom": 13, "magnetic_order": "antiferromagnetic"}, "notes_on_the_results": {"notes": ["The plasma frequency is 2.82 eV along b, 1.79 along a and 1.76 along c, with a root mean square of 2.18. On their own k-mesh, these sums have 0.50 states per eV and atom at the Fermi level.", "The resistivity times λ is 19.3 × 10⁻¹⁶ Ω m² along b, 40.6 along a and 41.6 along c, with a harmonic mean of 29.9."]}, "run_times": {"this_property": ["r²SCAN single point with band energies, 5 runs (16 atoms, 288 k-points, spin-polarised): from 45 s (bands at 80 k-points) to 1.9 min (bands at 320 k-points) on 16 vCPUs (AMD EPYC), summing to 6.8 min.", "BoltzTraP2, band interpolation and Boltzmann transport, 3 runs (16 atoms, 20 bands): from 4 s (80 irreducible k-points) to 5 s (533 irreducible k-points) on 4 vCPUs (AMD EPYC), summing to 14 s.", "Together these used 1.8 vCPU-hours."]}}